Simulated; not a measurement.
{"material": "amorphous Sr₀.₈Y₀.₂O₁.₁ on GaN", "family": "amorphous insulators on GaN and silicon carbide", "design": {"channel": "GaN", "host": "Sr", "guest": "Y", "share": 0.2, "nitrogen": 0}, "what": "one periodic stack of partly crystallised Sr₀.₈Y₀.₂O₁.₁ and GaN(0001), with two interfaces", "formula": "Ga120Sr40Y10H18N120O64", "method": "Quenched from the melt with the learned potential PET-MAD, and partly relaxed in r²SCAN with the channel's inner planes held. The barriers use this stack's line-up, HSE06 edges for the channel, and dielectric-dependent PBE0 edges for the vibrating glass. The channel is two mirrored halves, whose backs are capped with hydrogen and face each other across a gap.", "check_against_measurements": {"summary": "Barriers for holes were compared with 18 photoemission values from three groups, mostly of simple oxides on GaN. A change of insulator within one group's values was 0.63 eV off, against 1.03 eV for predicting no change, but among the metal oxides alone it was hardly better than predicting no change. Barriers for electrons failed the same check (1.6 eV off, no better than no change), and oxynitrides, the interface's own dipole and the other properties are unchecked.", "properties": {"barrier for holes": {"bar": "missed, with an error in a change of 0.63 eV, where 0.5 was allowed and predicting no change gives 1.03", "least_change_taken_as_resolved": "0.65 eV"}}, "failed": {"barrier for electrons": "an error in a change of 1.63 eV, against a bar of 0.50 and 1.60 for predicting no change"}}, "known_limit": "Against 12 measured cases on GaN and SiC, ten of this method's conduction edges were within about 0.8 eV, as often high as low. MgO's was about 3 eV too low, and that of an oxide of Al and Ti 1.5 eV too high. So a change in the barrier for electrons between insulators was no better than predicting none.", "caveats": ["By our own rule, a cell is partly crystallised if its cations' strongest Bragg peak is over half a perfect crystal's. Glassy ones have 0.15 to 0.4 of it, and some lie between.", "The hybrid's gaps of these glasses can miss those of real films by about 2 eV either way. Silica's is 9.9 eV against a measured 8.9 (Afanas'ev and Stesmans, 2000), and MgO's barriers on GaN are 2.3 eV for holes and 0.1 for electrons, against a measured 1.2 and 2.8 (Supardan and colleagues, 2019)."], "quench_ps": 13.8, "partly_crystallised": true, "strongest_bragg_peak_of_the_cations": 0.607, "barriers_ev": {"electrons": 1.507, "holes": -0.211}, "r2scan_gap_at_one_k_point_ev": 1.063, "largest_force_left_ev_angstrom": 0.791, "structure_from_learned_potential": {"lattice_angstrom": [[9.567, 5.524, 0.0], [-9.567, 5.524, 0.0], [0.0, 0.0, 52.458]], "sites_fractional": [["Ga", 0.9976, 0.4958, 0.5287], ["Ga", 0.1664, 0.8397, 0.5369], ["Ga", 0.9884, 0.002, 0.5371], ["Ga", 0.1749, 0.343, 0.5363], ["Ga", 0.3362, 0.6658, 0.5287], ["Ga", 0.3258, 0.1623, 0.5272], ["Ga", 0.5148, 0.498, 0.5363], ["Ga", 0.6506, 0.8115, 0.5361], ["Ga", 0.5041, 0.0066, 0.5374], ["Ga", 0.6561, 0.3459, 0.5339], ["Ga", 0.8412, 0.6758, 0.537], ["Ga", 0.8283, 0.1697, 0.5373], ["N", 0.1662, 0.667, 0.5235], ["N", 0.3355, 0.9993, 0.5225], ["N", 0.1605, 0.1687, 0.5233], ["N", 0.3461, 0.5034, 0.5224], ["N", 0.4982, 0.8373, 0.5226], ["N", 0.4883, 0.3287, 0.5193], ["N", 0.6722, 0.6621, 0.5219], ["N", 0.8165, 0.9942, 0.5242], ["N", 0.6649, 0.1783, 0.5237], ["N", 0.8346, 0.5045, 0.5232], ["N", 0.0031, 0.8417, 0.5231], ["N", 0.0024, 0.3314, 0.5225], ["Ga", 0.1667, 0.6684, 0.4844], ["Ga", 0.3343, 0.9981, 0.4849], ["Ga", 0.1632, 0.1662, 0.4851], ["Ga", 0.3355, 0.4983, 0.485], ["Ga", 0.5028, 0.8363, 0.485], ["Ga", 0.4999, 0.3342, 0.4832], ["Ga", 0.6675, 0.6664, 0.4853], ["Ga", 0.8306, 0.9989, 0.4866], ["Ga", 0.6667, 0.1681, 0.4863], ["Ga", 0.8318, 0.5012, 0.4849], ["Ga", 0.9997, 0.8347, 0.4862], ["Ga", 0.9996, 0.3305, 0.485], ["N", 0.0, 0.5, 0.4731], ["N", 0.1667, 0.8333, 0.4731], ["N", 0.0, 0.0, 0.4731], ["N", 0.1667, 0.3333, 0.4731], ["N", 0.3333, 0.6667, 0.4731], ["N", 0.3333, 0.1667, 0.4731], ["N", 0.5, 0.5, 0.4731], ["N", 0.6667, 0.8333, 0.4731], ["N", 0.5, 0.0, 0.4731], ["N", 0.6667, 0.3333, 0.4731], ["N", 0.8333, 0.6667, 0.4731], ["N", 0.8333, 0.1667, 0.4731], ["Ga", 0.0, 0.5, 0.4358], ["Ga", 0.1667, 0.8333, 0.4358], ["Ga", 0.0, 0.0, 0.4358], ["Ga", 0.1667, 0.3333, 0.4358], ["Ga", 0.3333, 0.6667, 0.4358], ["Ga", 0.3333, 0.1667, 0.4358], ["Ga", 0.5, 0.5, 0.4358], ["Ga", 0.6667, 0.8333, 0.4358], ["Ga", 0.5, 0.0, 0.4358], ["Ga", 0.6667, 0.3333, 0.4358], ["Ga", 0.8333, 0.6667, 0.4358], ["Ga", 0.8333, 0.1667, 0.4358], ["N", 0.1667, 0.6667, 0.4236], ["N", 0.3333, 1.0, 0.4236], ["N", 0.1667, 0.1667, 0.4236], ["N", 0.3333, 0.5, 0.4236], ["N", 0.5, 0.8333, 0.4236], ["N", 0.5, 0.3333, 0.4236], ["N", 0.6667, 0.6667, 0.4236], ["N", 0.8333, 1.0, 0.4236], ["N", 0.6667, 0.1667, 0.4236], ["N", 0.8333, 0.5, 0.4236], ["N", 0.0, 0.8333, 0.4236], ["N", 1.0, 0.3333, 0.4236], ["Ga", 0.1667, 0.6667, 0.3863], ["Ga", 0.3333, 1.0, 0.3863], ["Ga", 0.1667, 0.1667, 0.3863], ["Ga", 0.3333, 0.5, 0.3863], ["Ga", 0.5, 0.8333, 0.3863], ["Ga", 0.5, 0.3333, 0.3863], ["Ga", 0.6667, 0.6667, 0.3863], ["Ga", 0.8333, 1.0, 0.3863], ["Ga", 0.6667, 0.1667, 0.3863], ["Ga", 0.8333, 0.5, 0.3863], ["Ga", 0.0, 0.8333, 0.3863], ["Ga", 1.0, 0.3333, 0.3863], ["N", 0.0, 0.5, 0.3741], ["N", 0.1667, 0.8333, 0.3741], ["N", 0.0, 0.0, 0.3741], ["N", 0.1667, 0.3333, 0.3741], ["N", 0.3333, 0.6667, 0.3741], ["N", 0.3333, 0.1667, 0.3741], ["N", 0.5, 0.5, 0.3741], ["N", 0.6667, 0.8333, 0.3741], ["N", 0.5, 0.0, 0.3741], ["N", 0.6667, 0.3333, 0.3741], ["N", 0.8333, 0.6667, 0.3741], ["N", 0.8333, 0.1667, 0.3741], ["Ga", 0.0, 0.5, 0.3368], ["Ga", 0.1667, 0.8333, 0.3368], ["Ga", 0.0, 0.0, 0.3368], ["Ga", 0.1667, 0.3333, 0.3368], ["Ga", 0.3333, 0.6667, 0.3368], ["Ga", 0.3333, 0.1667, 0.3368], ["Ga", 0.5, 0.5, 0.3368], ["Ga", 0.6667, 0.8333, 0.3368], ["Ga", 0.5, 0.0, 0.3368], ["Ga", 0.6667, 0.3333, 0.3368], ["Ga", 0.8333, 0.6667, 0.3368], ["Ga", 0.8333, 0.1667, 0.3368], ["N", 0.1667, 0.6667, 0.3246], ["N", 0.3333, 1.0, 0.3246], ["N", 0.1667, 0.1667, 0.3246], ["N", 0.3333, 0.5, 0.3246], ["N", 0.5, 0.8333, 0.3246], ["N", 0.5, 0.3333, 0.3246], ["N", 0.6667, 0.6667, 0.3246], ["N", 0.8333, 1.0, 0.3246], ["N", 0.6667, 0.1667, 0.3246], ["N", 0.8333, 0.5, 0.3246], ["N", 0.0, 0.8333, 0.3246], ["N", 1.0, 0.3333, 0.3246], ["H", 0.3333, 1.0, 0.3052], ["H", 0.1667, 0.1667, 0.3052], ["H", 0.3333, 0.5, 0.3052], ["H", 0.5, 0.8333, 0.3052], ["H", 0.6667, 0.6667, 0.3052], ["H", 0.6667, 0.1667, 0.3052], ["H", 0.8333, 0.5, 0.3052], ["H", 0.0, 0.8333, 0.3052], ["H", 1.0, 0.3333, 0.3052], ["Ga", 0.9838, 0.478, 0.0007], ["Ga", 0.1659, 0.8375, 0.999], ["Ga", 0.9999, 0.0087, 0.9947], ["Ga", 0.1766, 0.3346, 0.0077], ["Ga", 0.326, 0.6634, 0.9993], ["Ga", 0.3435, 0.1643, 0.999], ["Ga", 0.5063, 0.5017, 0.9992], ["Ga", 0.6666, 0.832, 0.9974], ["Ga", 0.5082, 0.0007, 0.999], ["Ga", 0.6672, 0.332, 0.0093], ["Ga", 0.8388, 0.6664, 0.9971], ["Ga", 0.8414, 0.1889, 0.0017], ["N", 0.1531, 0.6587, 0.0105], ["N", 0.3385, 0.9971, 0.0122], ["N", 0.1727, 0.1643, 0.0109], ["N", 0.341, 0.5037, 0.0128], ["N", 0.4979, 0.8291, 0.0113], ["N", 0.5007, 0.3347, 0.0133], ["N", 0.6731, 0.6686, 0.0112], ["N", 0.8331, 0.0098, 0.0096], ["N", 0.6676, 0.1658, 0.0144], ["N", 0.8336, 0.5009, 0.0136], ["N", 0.9986, 0.8407, 0.0101], ["N", 0.0125, 0.3353, 0.0156], ["Ga", 0.1651, 0.6663, 0.0486], ["Ga", 0.3342, 0.999, 0.0491], ["Ga", 0.1664, 0.1627, 0.0495], ["Ga", 0.3366, 0.5031, 0.0504], ["Ga", 0.5005, 0.8329, 0.0487], ["Ga", 0.4974, 0.3336, 0.0506], ["Ga", 0.6684, 0.6677, 0.0485], ["Ga", 0.8334, 0.0002, 0.048], ["Ga", 0.6659, 0.1635, 0.0513], ["Ga", 0.8359, 0.5036, 0.0508], ["Ga", 0.9996, 0.8346, 0.048], ["Ga", 0.0003, 0.3337, 0.0519], ["N", 0.0, 0.5, 0.0617], ["N", 0.1667, 0.8333, 0.0617], ["N", 0.0, 0.0, 0.0617], ["N", 0.1667, 0.3333, 0.0617], ["N", 0.3333, 0.6667, 0.0617], ["N", 0.3333, 0.1667, 0.0617], ["N", 0.5, 0.5, 0.0617], ["N", 0.6667, 0.8333, 0.0617], ["N", 0.5, 0.0, 0.0617], ["N", 0.6667, 0.3333, 0.0617], ["N", 0.8333, 0.6667, 0.0617], ["N", 0.8333, 0.1667, 0.0617], ["Ga", 0.0, 0.5, 0.099], ["Ga", 0.1667, 0.8333, 0.099], ["Ga", 0.0, 0.0, 0.099], ["Ga", 0.1667, 0.3333, 0.099], ["Ga", 0.3333, 0.6667, 0.099], ["Ga", 0.3333, 0.1667, 0.099], ["Ga", 0.5, 0.5, 0.099], ["Ga", 0.6667, 0.8333, 0.099], ["Ga", 0.5, 0.0, 0.099], ["Ga", 0.6667, 0.3333, 0.099], ["Ga", 0.8333, 0.6667, 0.099], ["Ga", 0.8333, 0.1667, 0.099], ["N", 0.1667, 0.6667, 0.1112], ["N", 0.3333, 1.0, 0.1112], ["N", 0.1667, 0.1667, 0.1112], ["N", 0.3333, 0.5, 0.1112], ["N", 0.5, 0.8333, 0.1112], ["N", 0.5, 0.3333, 0.1112], ["N", 0.6667, 0.6667, 0.1112], ["N", 0.8333, 1.0, 0.1112], ["N", 0.6667, 0.1667, 0.1112], ["N", 0.8333, 0.5, 0.1112], ["N", 0.0, 0.8333, 0.1112], ["N", 1.0, 0.3333, 0.1112], ["Ga", 0.1667, 0.6667, 0.1485], ["Ga", 0.3333, 1.0, 0.1485], ["Ga", 0.1667, 0.1667, 0.1485], ["Ga", 0.3333, 0.5, 0.1485], ["Ga", 0.5, 0.8333, 0.1485], ["Ga", 0.5, 0.3333, 0.1485], ["Ga", 0.6667, 0.6667, 0.1485], ["Ga", 0.8333, 1.0, 0.1485], ["Ga", 0.6667, 0.1667, 0.1485], ["Ga", 0.8333, 0.5, 0.1485], ["Ga", 0.0, 0.8333, 0.1485], ["Ga", 1.0, 0.3333, 0.1485], ["N", 0.0, 0.5, 0.1607], ["N", 0.1667, 0.8333, 0.1607], ["N", 0.0, 0.0, 0.1607], ["N", 0.1667, 0.3333, 0.1607], ["N", 0.3333, 0.6667, 0.1607], ["N", 0.3333, 0.1667, 0.1607], ["N", 0.5, 0.5, 0.1607], ["N", 0.6667, 0.8333, 0.1607], ["N", 0.5, 0.0, 0.1607], ["N", 0.6667, 0.3333, 0.1607], ["N", 0.8333, 0.6667, 0.1607], ["N", 0.8333, 0.1667, 0.1607], ["Ga", 0.0, 0.5, 0.198], ["Ga", 0.1667, 0.8333, 0.198], ["Ga", 0.0, 0.0, 0.198], ["Ga", 0.1667, 0.3333, 0.198], ["Ga", 0.3333, 0.6667, 0.198], ["Ga", 0.3333, 0.1667, 0.198], ["Ga", 0.5, 0.5, 0.198], ["Ga", 0.6667, 0.8333, 0.198], ["Ga", 0.5, 0.0, 0.198], ["Ga", 0.6667, 0.3333, 0.198], ["Ga", 0.8333, 0.6667, 0.198], ["Ga", 0.8333, 0.1667, 0.198], ["N", 0.1667, 0.6667, 0.2102], ["N", 0.3333, 1.0, 0.2102], ["N", 0.1667, 0.1667, 0.2102], ["N", 0.3333, 0.5, 0.2102], ["N", 0.5, 0.8333, 0.2102], ["N", 0.5, 0.3333, 0.2102], ["N", 0.6667, 0.6667, 0.2102], ["N", 0.8333, 1.0, 0.2102], ["N", 0.6667, 0.1667, 0.2102], ["N", 0.8333, 0.5, 0.2102], ["N", 0.0, 0.8333, 0.2102], ["N", 1.0, 0.3333, 0.2102], ["H", 0.3333, 1.0, 0.2297], ["H", 0.1667, 0.1667, 0.2297], ["H", 0.3333, 0.5, 0.2297], ["H", 0.5, 0.8333, 0.2297], ["H", 0.6667, 0.6667, 0.2297], ["H", 0.6667, 0.1667, 0.2297], ["H", 0.8333, 0.5, 0.2297], ["H", 0.0, 0.8333, 0.2297], ["H", 1.0, 0.3333, 0.2297], ["O", 0.5298, 0.0136, 0.5714], ["O", 0.1203, 0.45, 0.6282], ["O", 0.8343, 0.2064, 0.5708], ["O", 0.6629, 0.5773, 0.6736], ["O", 0.8891, 0.9895, 0.7353], ["Sr", 0.3483, 0.9281, 0.6035], ["O", 0.6672, 0.8203, 0.9627], ["Sr", 0.3366, 0.5817, 0.5985], ["O", 0.8545, 0.6273, 0.9635], ["O", 0.9793, 0.5438, 0.6703], ["O", 0.4969, 0.1463, 0.6287], ["O", 0.3866, 0.2682, 0.676], ["O", 0.5037, 0.1654, 0.8001], ["Sr", 0.3641, 0.6046, 0.7733], ["O", 0.984, 0.2278, 0.6724], ["O", 0.7842, 0.0752, 0.9028], ["Sr", 0.2865, 0.7161, 0.8303], ["Sr", 0.6742, 0.2528, 0.5942], ["Sr", 0.1078, 0.6407, 0.9459], ["O", 0.3949, 0.942, 0.679], ["O", 0.9676, 0.9005, 0.6731], ["O", 0.5957, 0.3788, 0.73], ["O", 0.56, 0.0341, 0.965], ["Sr", 0.8871, 0.6265, 0.8741], ["O", 0.5577, 0.684, 0.7353], ["Sr", 0.2341, 0.3501, 0.6546], ["O", 0.1214, 0.6646, 0.8649], ["Sr", 0.2486, 0.9132, 0.8834], ["Sr", 0.9463, 0.0395, 0.8741], ["Y", 0.9163, 0.3497, 0.6508], ["Sr", 0.6208, 0.0512, 0.8253], ["O", 0.5737, 0.0367, 0.7379], ["O", 0.8509, 0.6932, 0.5711], ["O", 0.4923, 0.8138, 0.8002], ["O", 0.7447, 0.9008, 0.8447], ["O", 0.3676, 0.1168, 0.9131], ["Sr", 0.4743, 0.477, 0.7065], ["Sr", 0.2166, 0.0188, 0.6599], ["Y", 0.6694, 0.5905, 0.5958], ["O", 0.1747, 0.0111, 0.7788], ["O", 0.7682, 0.794, 0.6217], ["Sr", 0.2231, 0.6857, 0.657], ["O", 0.1007, 0.1829, 0.8355], ["Sr", 0.7135, 0.2548, 0.7656], ["Sr", 0.6715, 0.3974, 0.8214], ["O", 0.7149, 0.4411, 0.9049], ["O", 0.8158, 0.4764, 0.7863], ["O", 0.7802, 0.2931, 0.8463], ["Y", 0.5668, 0.6978, 0.651], ["Sr", 0.9208, 0.0006, 0.8115], ["O", 0.3262, 0.4521, 0.9164], ["O", 0.7865, 0.1353, 0.6275], ["Sr", 0.4388, 0.8011, 0.7129], ["Sr", 0.3113, 0.2203, 0.8054], ["Sr", 0.9828, 0.3353, 0.8203], ["Y", 0.5727, 0.3532, 0.6506], ["O", 0.9993, 0.0471, 0.9605], ["Sr", 0.7874, 0.7975, 0.7053], ["Y", 0.9826, 0.8912, 0.7567], ["O", 0.4756, 0.9795, 0.8635], ["O", 0.8101, 0.8069, 0.7832], ["Sr", 0.0321, 0.2366, 0.5962], ["O", 0.3842, 0.173, 0.9656], ["O", 0.9918, 0.8643, 0.8935], ["O", 0.1442, 0.8233, 0.6317], ["O", 0.7342, 0.4662, 0.6203], ["O", 0.9061, 0.7006, 0.7353], ["O", 0.478, 0.5138, 0.623], ["O", 0.4276, 0.6396, 0.8568], ["O", 0.1859, 0.8582, 0.5703], ["Sr", 0.5889, 0.8599, 0.8831], ["O", 0.2801, 0.7374, 0.748], ["Sr", 0.6809, 0.5672, 0.7645], ["Y", 0.5905, 0.6806, 0.8277], ["O", 0.2945, 0.6269, 0.9656], ["Sr", 0.6971, 0.9445, 0.5925], ["Sr", 0.7827, 0.0678, 0.9471], ["O", 0.5731, 0.7152, 0.5675], ["Sr", 0.8693, 0.1696, 0.7138], ["O", 0.4932, 0.4986, 0.7991], ["Sr", 0.6803, 0.915, 0.7644], ["Sr", 0.2508, 0.2238, 0.9371], ["Sr", 0.3694, 0.9536, 0.7716], ["Sr", 0.6572, 0.4017, 0.948], ["O", 0.3811, 0.5977, 0.676], ["O", 0.601, 0.425, 0.5622], ["O", 0.8153, 0.1288, 0.7934], ["Sr", 0.8555, 0.8059, 0.9343], ["O", 0.0944, 0.1135, 0.6296], ["Y", 0.5788, 0.0292, 0.6535], ["O", 0.2102, 0.401, 0.5688], ["Y", 0.8997, 0.0207, 0.6515], ["Y", 0.4689, 0.6321, 0.9428], ["Sr", 0.5286, 0.4929, 0.8874], ["Sr", 0.0213, 0.886, 0.597], ["Sr", 0.9002, 0.6847, 0.649], ["O", 0.1818, 0.8539, 0.9644], ["O", 0.6774, 0.5754, 0.8494], ["Sr", 0.8295, 0.4907, 0.7079], ["O", 0.8773, 0.3301, 0.9745], ["O", 0.5007, 0.4831, 0.9646], ["Sr", 0.0346, 0.5725, 0.7622], ["O", 0.9731, 0.0296, 0.5705], ["O", 0.6859, 0.2566, 0.6729], ["O", 0.6214, 0.7014, 0.912], ["O", 0.3027, 0.7846, 0.9173], ["O", 0.9055, 0.3697, 0.7349], ["Sr", 0.6694, 0.2103, 0.8857], ["Y", 0.3729, 0.9865, 0.9432], ["Sr", 0.4999, 0.1605, 0.7078], ["O", 0.6815, 0.9106, 0.6729], ["O", 0.1606, 0.5391, 0.7988], ["O", 0.4745, 0.8184, 0.6265], ["Sr", 0.2446, 0.5754, 0.8886]]}, "structure_after_r2scan": {"lattice_angstrom": [[9.567, 5.524, 0.0], [-9.567, 5.524, 0.0], [0.0, 0.0, 52.458]], "sites_fractional": [["Ga", 0.9974, 0.4955, 0.5295], ["Ga", 0.1683, 0.8419, 0.5372], ["Ga", 0.9881, 0.9974, 0.5378], ["Ga", 0.1714, 0.3386, 0.5363], ["Ga", 0.3362, 0.6673, 0.5301], ["Ga", 0.3317, 0.1696, 0.5295], ["Ga", 0.5044, 0.5208, 0.5359], ["Ga", 0.6518, 0.8145, 0.5338], ["Ga", 0.5069, 0.0034, 0.5378], ["Ga", 0.6602, 0.3409, 0.5369], ["Ga", 0.8395, 0.6723, 0.5368], ["Ga", 0.8296, 0.1693, 0.5373], ["N", 0.1663, 0.6684, 0.5239], ["N", 0.3397, 0.0048, 0.5233], ["N", 0.1608, 0.1654, 0.5236], ["N", 0.3344, 0.5021, 0.5212], ["N", 0.4978, 0.8359, 0.5218], ["N", 0.4948, 0.3436, 0.523], ["N", 0.6751, 0.6657, 0.5208], ["N", 0.8193, 0.9949, 0.524], ["N", 0.6648, 0.1748, 0.5237], ["N", 0.8335, 0.5017, 0.5232], ["N", 0.0028, 0.8392, 0.5232], ["N", 0.0025, 0.3319, 0.5223], ["Ga", 0.1668, 0.6683, 0.485], ["Ga", 0.3349, 0.9994, 0.4857], ["Ga", 0.1636, 0.1657, 0.4857], ["Ga", 0.3337, 0.4987, 0.4847], ["Ga", 0.5015, 0.8357, 0.4848], ["Ga", 0.501, 0.3363, 0.4855], ["Ga", 0.6683, 0.6665, 0.4848], ["Ga", 0.8314, 0.9994, 0.4866], ["Ga", 0.6666, 0.168, 0.4867], ["Ga", 0.8313, 0.5006, 0.4855], ["Ga", 0.9997, 0.8345, 0.4865], ["Ga", 0.9999, 0.331, 0.4852], ["N", 0.0, 0.5, 0.4731], ["N", 0.1667, 0.8333, 0.4731], ["N", 0.0, 0.0, 0.4731], ["N", 0.1667, 0.3333, 0.4731], ["N", 0.3333, 0.6667, 0.4731], ["N", 0.3333, 0.1667, 0.4731], ["N", 0.5, 0.5, 0.4731], ["N", 0.6667, 0.8333, 0.4731], ["N", 0.5, 0.0, 0.4731], ["N", 0.6667, 0.3333, 0.4731], ["N", 0.8333, 0.6667, 0.4731], ["N", 0.8333, 0.1667, 0.4731], ["Ga", 0.0, 0.5, 0.4358], ["Ga", 0.1667, 0.8333, 0.4358], ["Ga", 0.0, 0.0, 0.4358], ["Ga", 0.1667, 0.3333, 0.4358], ["Ga", 0.3333, 0.6667, 0.4358], ["Ga", 0.3333, 0.1667, 0.4358], ["Ga", 0.5, 0.5, 0.4358], ["Ga", 0.6667, 0.8333, 0.4358], ["Ga", 0.5, 0.0, 0.4358], ["Ga", 0.6667, 0.3333, 0.4358], ["Ga", 0.8333, 0.6667, 0.4358], ["Ga", 0.8333, 0.1667, 0.4358], ["N", 0.1667, 0.6667, 0.4236], ["N", 0.3333, 1.0, 0.4236], ["N", 0.1667, 0.1667, 0.4236], ["N", 0.3333, 0.5, 0.4236], ["N", 0.5, 0.8333, 0.4236], ["N", 0.5, 0.3333, 0.4236], ["N", 0.6667, 0.6667, 0.4236], ["N", 0.8333, 1.0, 0.4236], ["N", 0.6667, 0.1667, 0.4236], ["N", 0.8333, 0.5, 0.4236], ["N", 0.0, 0.8333, 0.4236], ["N", 1.0, 0.3333, 0.4236], ["Ga", 0.1667, 0.6667, 0.3863], ["Ga", 0.3333, 1.0, 0.3863], ["Ga", 0.1667, 0.1667, 0.3863], ["Ga", 0.3333, 0.5, 0.3863], ["Ga", 0.5, 0.8333, 0.3863], ["Ga", 0.5, 0.3333, 0.3863], ["Ga", 0.6667, 0.6667, 0.3863], ["Ga", 0.8333, 1.0, 0.3863], ["Ga", 0.6667, 0.1667, 0.3863], ["Ga", 0.8333, 0.5, 0.3863], ["Ga", 0.0, 0.8333, 0.3863], ["Ga", 1.0, 0.3333, 0.3863], ["N", 0.0, 0.5, 0.3741], ["N", 0.1667, 0.8333, 0.3741], ["N", 0.0, 0.0, 0.3741], ["N", 0.1667, 0.3333, 0.3741], ["N", 0.3333, 0.6667, 0.3741], ["N", 0.3333, 0.1667, 0.3741], ["N", 0.5, 0.5, 0.3741], ["N", 0.6667, 0.8333, 0.3741], ["N", 0.5, 0.0, 0.3741], ["N", 0.6667, 0.3333, 0.3741], ["N", 0.8333, 0.6667, 0.3741], ["N", 0.8333, 0.1667, 0.3741], ["Ga", 0.0, 0.5, 0.3368], ["Ga", 0.1667, 0.8333, 0.3368], ["Ga", 0.0, 0.0, 0.3368], ["Ga", 0.1667, 0.3333, 0.3368], ["Ga", 0.3333, 0.6667, 0.3368], ["Ga", 0.3333, 0.1667, 0.3368], ["Ga", 0.5, 0.5, 0.3368], ["Ga", 0.6667, 0.8333, 0.3368], ["Ga", 0.5, 0.0, 0.3368], ["Ga", 0.6667, 0.3333, 0.3368], ["Ga", 0.8333, 0.6667, 0.3368], ["Ga", 0.8333, 0.1667, 0.3368], ["N", 0.1667, 0.6667, 0.3246], ["N", 0.3333, 1.0, 0.3246], ["N", 0.1667, 0.1667, 0.3246], ["N", 0.3333, 0.5, 0.3246], ["N", 0.5, 0.8333, 0.3246], ["N", 0.5, 0.3333, 0.3246], ["N", 0.6667, 0.6667, 0.3246], ["N", 0.8333, 1.0, 0.3246], ["N", 0.6667, 0.1667, 0.3246], ["N", 0.8333, 0.5, 0.3246], ["N", 0.0, 0.8333, 0.3246], ["N", 1.0, 0.3333, 0.3246], ["H", 0.3333, 1.0, 0.3052], ["H", 0.1667, 0.1667, 0.3052], ["H", 0.3333, 0.5, 0.3052], ["H", 0.5, 0.8333, 0.3052], ["H", 0.6667, 0.6667, 0.3052], ["H", 0.6667, 0.1667, 0.3052], ["H", 0.8333, 0.5, 0.3052], ["H", 0.0, 0.8333, 0.3052], ["H", 1.0, 0.3333, 0.3052], ["Ga", 0.984, 0.4802, 0.9999], ["Ga", 0.1656, 0.835, 0.9978], ["Ga", 0.9987, 0.0084, 0.9947], ["Ga", 0.1761, 0.3357, 0.0067], ["Ga", 0.3242, 0.6607, 0.9991], ["Ga", 0.3419, 0.1649, 0.9987], ["Ga", 0.5061, 0.5022, 0.9984], ["Ga", 0.6641, 0.8306, 0.9976], ["Ga", 0.5073, 0.0009, 0.9999], ["Ga", 0.6701, 0.3314, 0.0078], ["Ga", 0.8375, 0.6655, 0.9975], ["Ga", 0.8388, 0.1874, 0.0017], ["N", 0.1539, 0.6589, 0.0107], ["N", 0.3364, 0.9969, 0.012], ["N", 0.1715, 0.1649, 0.0109], ["N", 0.3413, 0.5029, 0.0129], ["N", 0.4954, 0.8275, 0.0114], ["N", 0.5029, 0.3349, 0.0127], ["N", 0.6721, 0.6684, 0.0114], ["N", 0.832, 0.0088, 0.0098], ["N", 0.6671, 0.1651, 0.0151], ["N", 0.8343, 0.5012, 0.0138], ["N", 0.9999, 0.8406, 0.0099], ["N", 0.012, 0.3359, 0.015], ["Ga", 0.1648, 0.6663, 0.0483], ["Ga", 0.3336, 0.9988, 0.0488], ["Ga", 0.1663, 0.1632, 0.0491], ["Ga", 0.3365, 0.5028, 0.05], ["Ga", 0.4998, 0.8324, 0.0486], ["Ga", 0.4983, 0.3338, 0.0499], ["Ga", 0.6681, 0.6674, 0.0484], ["Ga", 0.8332, 0.0003, 0.0478], ["Ga", 0.6659, 0.1643, 0.0514], ["Ga", 0.8354, 0.5031, 0.0505], ["Ga", 0.9999, 0.8346, 0.0476], ["Ga", 0.0005, 0.334, 0.0513], ["N", 0.0, 0.5, 0.0617], ["N", 0.1667, 0.8333, 0.0617], ["N", 0.0, 0.0, 0.0617], ["N", 0.1667, 0.3333, 0.0617], ["N", 0.3333, 0.6667, 0.0617], ["N", 0.3333, 0.1667, 0.0617], ["N", 0.5, 0.5, 0.0617], ["N", 0.6667, 0.8333, 0.0617], ["N", 0.5, 0.0, 0.0617], ["N", 0.6667, 0.3333, 0.0617], ["N", 0.8333, 0.6667, 0.0617], ["N", 0.8333, 0.1667, 0.0617], ["Ga", 0.0, 0.5, 0.099], ["Ga", 0.1667, 0.8333, 0.099], ["Ga", 0.0, 0.0, 0.099], ["Ga", 0.1667, 0.3333, 0.099], ["Ga", 0.3333, 0.6667, 0.099], ["Ga", 0.3333, 0.1667, 0.099], ["Ga", 0.5, 0.5, 0.099], ["Ga", 0.6667, 0.8333, 0.099], ["Ga", 0.5, 0.0, 0.099], ["Ga", 0.6667, 0.3333, 0.099], ["Ga", 0.8333, 0.6667, 0.099], ["Ga", 0.8333, 0.1667, 0.099], ["N", 0.1667, 0.6667, 0.1112], ["N", 0.3333, 1.0, 0.1112], ["N", 0.1667, 0.1667, 0.1112], ["N", 0.3333, 0.5, 0.1112], ["N", 0.5, 0.8333, 0.1112], ["N", 0.5, 0.3333, 0.1112], ["N", 0.6667, 0.6667, 0.1112], ["N", 0.8333, 1.0, 0.1112], ["N", 0.6667, 0.1667, 0.1112], ["N", 0.8333, 0.5, 0.1112], ["N", 0.0, 0.8333, 0.1112], ["N", 1.0, 0.3333, 0.1112], ["Ga", 0.1667, 0.6667, 0.1485], ["Ga", 0.3333, 1.0, 0.1485], ["Ga", 0.1667, 0.1667, 0.1485], ["Ga", 0.3333, 0.5, 0.1485], ["Ga", 0.5, 0.8333, 0.1485], ["Ga", 0.5, 0.3333, 0.1485], ["Ga", 0.6667, 0.6667, 0.1485], ["Ga", 0.8333, 1.0, 0.1485], ["Ga", 0.6667, 0.1667, 0.1485], ["Ga", 0.8333, 0.5, 0.1485], ["Ga", 0.0, 0.8333, 0.1485], ["Ga", 1.0, 0.3333, 0.1485], ["N", 0.0, 0.5, 0.1607], ["N", 0.1667, 0.8333, 0.1607], ["N", 0.0, 0.0, 0.1607], ["N", 0.1667, 0.3333, 0.1607], ["N", 0.3333, 0.6667, 0.1607], ["N", 0.3333, 0.1667, 0.1607], ["N", 0.5, 0.5, 0.1607], ["N", 0.6667, 0.8333, 0.1607], ["N", 0.5, 0.0, 0.1607], ["N", 0.6667, 0.3333, 0.1607], ["N", 0.8333, 0.6667, 0.1607], ["N", 0.8333, 0.1667, 0.1607], ["Ga", 0.0, 0.5, 0.198], ["Ga", 0.1667, 0.8333, 0.198], ["Ga", 0.0, 0.0, 0.198], ["Ga", 0.1667, 0.3333, 0.198], ["Ga", 0.3333, 0.6667, 0.198], ["Ga", 0.3333, 0.1667, 0.198], ["Ga", 0.5, 0.5, 0.198], ["Ga", 0.6667, 0.8333, 0.198], ["Ga", 0.5, 0.0, 0.198], ["Ga", 0.6667, 0.3333, 0.198], ["Ga", 0.8333, 0.6667, 0.198], ["Ga", 0.8333, 0.1667, 0.198], ["N", 0.1667, 0.6667, 0.2102], ["N", 0.3333, 1.0, 0.2102], ["N", 0.1667, 0.1667, 0.2102], ["N", 0.3333, 0.5, 0.2102], ["N", 0.5, 0.8333, 0.2102], ["N", 0.5, 0.3333, 0.2102], ["N", 0.6667, 0.6667, 0.2102], ["N", 0.8333, 1.0, 0.2102], ["N", 0.6667, 0.1667, 0.2102], ["N", 0.8333, 0.5, 0.2102], ["N", 0.0, 0.8333, 0.2102], ["N", 1.0, 0.3333, 0.2102], ["H", 0.3333, 1.0, 0.2297], ["H", 0.1667, 0.1667, 0.2297], ["H", 0.3333, 0.5, 0.2297], ["H", 0.5, 0.8333, 0.2297], ["H", 0.6667, 0.6667, 0.2297], ["H", 0.6667, 0.1667, 0.2297], ["H", 0.8333, 0.5, 0.2297], ["H", 0.0, 0.8333, 0.2297], ["H", 1.0, 0.3333, 0.2297], ["O", 0.5371, 0.9842, 0.5711], ["O", 0.1229, 0.4208, 0.6296], ["O", 0.8517, 0.2126, 0.5702], ["O", 0.6674, 0.5503, 0.6751], ["O", 0.8881, 0.9725, 0.7378], ["Sr", 0.3495, 0.9004, 0.6038], ["O", 0.6581, 0.8175, 0.9632], ["Sr", 0.3411, 0.5448, 0.601], ["O", 0.8473, 0.624, 0.9643], ["O", 0.9839, 0.5167, 0.6717], ["O", 0.4933, 0.1119, 0.6305], ["O", 0.3897, 0.241, 0.6773], ["O", 0.5046, 0.158, 0.7978], ["Sr", 0.3553, 0.587, 0.777], ["O", 0.982, 0.2019, 0.6735], ["O", 0.7414, 0.0684, 0.9038], ["Sr", 0.2882, 0.7196, 0.8338], ["Sr", 0.6785, 0.2169, 0.5961], ["Sr", 0.133, 0.646, 0.9398], ["O", 0.3973, 0.9121, 0.6794], ["O", 0.9725, 0.8775, 0.6742], ["O", 0.6, 0.3575, 0.7318], ["O", 0.5635, 0.0433, 0.9667], ["Sr", 0.8837, 0.6154, 0.8758], ["O", 0.5653, 0.6647, 0.7361], ["Sr", 0.2307, 0.3191, 0.6569], ["O", 0.1178, 0.6383, 0.8719], ["Sr", 0.2363, 0.8983, 0.8856], ["Sr", 0.9019, 0.0211, 0.878], ["Y", 0.9133, 0.3256, 0.6518], ["Sr", 0.6113, 0.0455, 0.8265], ["O", 0.5731, 0.0147, 0.7387], ["O", 0.8353, 0.6773, 0.5708], ["O", 0.4882, 0.8005, 0.8015], ["O", 0.7263, 0.9018, 0.8455], ["O", 0.3823, 0.1179, 0.912], ["Sr", 0.4786, 0.4541, 0.7077], ["Sr", 0.2229, 0.9919, 0.6603], ["Y", 0.6786, 0.5392, 0.5984], ["O", 0.183, 0.0003, 0.7776], ["O", 0.7668, 0.7539, 0.6222], ["Sr", 0.2271, 0.6568, 0.6577], ["O", 0.0466, 0.2042, 0.8471], ["Sr", 0.7096, 0.2433, 0.7663], ["Sr", 0.6591, 0.3981, 0.822], ["O", 0.7049, 0.4402, 0.9054], ["O", 0.8186, 0.4608, 0.7889], ["O", 0.7448, 0.2832, 0.8478], ["Y", 0.5742, 0.6661, 0.6521], ["Sr", 0.9193, 0.0176, 0.8159], ["O", 0.3238, 0.4507, 0.915], ["O", 0.7882, 0.1001, 0.6276], ["Sr", 0.4402, 0.7747, 0.7143], ["Sr", 0.333, 0.2176, 0.7981], ["Sr", 0.9535, 0.343, 0.8219], ["Y", 0.5719, 0.3216, 0.6518], ["O", 0.995, 0.0439, 0.9606], ["Sr", 0.7921, 0.782, 0.7073], ["Y", 0.9772, 0.8768, 0.7609], ["O", 0.4311, 0.9463, 0.8592], ["O", 0.8088, 0.8042, 0.7887], ["Sr", 0.0297, 0.214, 0.5972], ["O", 0.3777, 0.1738, 0.9652], ["O", 0.9874, 0.8545, 0.8954], ["O", 0.1468, 0.7965, 0.6318], ["O", 0.7515, 0.4327, 0.624], ["O", 0.9043, 0.6877, 0.7389], ["O", 0.4897, 0.4762, 0.6241], ["O", 0.4247, 0.6266, 0.8569], ["O", 0.188, 0.8575, 0.5706], ["Sr", 0.5418, 0.8452, 0.8857], ["O", 0.2825, 0.7155, 0.7491], ["Sr", 0.6811, 0.5564, 0.7657], ["Y", 0.5977, 0.6888, 0.8278], ["O", 0.2846, 0.6097, 0.966], ["Sr", 0.6916, 0.8994, 0.5948], ["Sr", 0.7714, 0.0627, 0.9471], ["O", 0.5325, 0.667, 0.5616], ["Sr", 0.8706, 0.1544, 0.7157], ["O", 0.4945, 0.4853, 0.7993], ["Sr", 0.6787, 0.9024, 0.7664], ["Sr", 0.2535, 0.2208, 0.9343], ["Sr", 0.3708, 0.9307, 0.7718], ["Sr", 0.6566, 0.4015, 0.9483], ["O", 0.3844, 0.5669, 0.6758], ["O", 0.6265, 0.3679, 0.5697], ["O", 0.8073, 0.1229, 0.7948], ["Sr", 0.8506, 0.7993, 0.9353], ["O", 0.093, 0.0861, 0.6301], ["Y", 0.5805, 0.9988, 0.6547], ["O", 0.2139, 0.3784, 0.5692], ["Y", 0.9028, 0.9983, 0.6532], ["Y", 0.463, 0.6339, 0.9415], ["Sr", 0.5387, 0.5105, 0.8867], ["Sr", 0.0176, 0.8658, 0.5985], ["Sr", 0.906, 0.6603, 0.6511], ["O", 0.1871, 0.8457, 0.9634], ["O", 0.6872, 0.5859, 0.8496], ["Sr", 0.8324, 0.4761, 0.7095], ["O", 0.863, 0.3265, 0.9753], ["O", 0.4996, 0.4871, 0.9639], ["Sr", 0.0342, 0.5623, 0.7637], ["O", 0.9589, 0.003, 0.5713], ["O", 0.6875, 0.2252, 0.6736], ["O", 0.6237, 0.7117, 0.9123], ["O", 0.3469, 0.8092, 0.9196], ["O", 0.9062, 0.3558, 0.7361], ["Sr", 0.6307, 0.2023, 0.8871], ["Y", 0.3823, 0.9935, 0.9437], ["Sr", 0.5022, 0.1364, 0.7087], ["O", 0.6834, 0.8794, 0.6729], ["O", 0.1552, 0.5403, 0.802], ["O", 0.4792, 0.7861, 0.6259], ["Sr", 0.2073, 0.4844, 0.8792]]}, "definitions": "The barrier for holes is the channel's valence edge less the insulator's, and that for electrons is the insulator's conduction edge less the channel's. By our own rule, the glass's valence edge passes over one filled level for every 20 anions, which in oxides usually puts it 0.2 to 0.7 eV under the highest, and with nitrogen can put it further. Its conduction edge passes over up to as many empty levels that are spread over fewer than ten atoms.", "run_times": ["r²SCAN and HSE06 on the channel's crystal (4 atoms): 11 s on 16 vCPUs (Intel Xeon).", "melt, quench and vibrations of the glass with PET-MAD, 6 runs (105 atoms): 1,446 to 1,739 s each on 4 vCPUs (AMD EPYC).", "r²SCAN relaxation of the glass in the DFT code, 6 runs (105 atoms): 186 to 586 s each on 16 vCPUs (Intel Xeon).", "levels of the glass in the DFT code, once with HSE06 and twice with dielectric-dependent PBE0, 6 runs (105 atoms): 464 to 1,148 s each on 16 vCPUs (Intel Xeon).", "melt and quench of the insulator on the channel with PET-MAD, 10 runs (282 atoms): 878 to 1,743 s each on 16 vCPUs (AMD EPYC, Intel Xeon).", "r²SCAN relaxation of the stack in the DFT code, 10 runs (372 atoms): 611 to 2,356 s each on 16 vCPUs (Intel Xeon)."]}